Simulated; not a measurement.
{"formula": "AuN2Te", "space_group": "P-1", "property": "effective masses", "method": {"name": "r²SCAN+rVV10 without spin–orbit coupling or phonons, as the bare bands' conductivity masses, averaged over each edge's carriers at 300 K", "program": "The DFT code and BoltzTraP2 26.3.1", "known_error": "In our tests against HSE06 with spin–orbit coupling, r²SCAN's mean masses were 8% off for the electrons of 12 semiconductors and 13% off for the holes of nine, which were mostly too light."}, "notes": ["A carrier's mass is the harmonic mean over directions.", "The distance to the next band is the least at one k-point, among the states within 0.1 eV of the edge.", "Spin–orbit coupling on its heavy atoms can change the masses markedly.", "Values are capped at 50 mₑ. A heavier mass is only rough, and the interpolation's noise can make it far too light.", "Coordinates of k are in the reciprocal axes of the conventional cell.", "The remaining notes are on the crystal's structure and ground state.", "Without spin–orbit coupling, a narrow gap in r²SCAN+rVV10 of a compound of Sb, Te, Hg or Tl can be too wide as well as too narrow.", "With spin–orbit coupling a gap in r²SCAN+rVV10 is usually too narrow, so it needn't be nearer the real one than the gap without."], "caution": "The crystal's structure or ground state is in some doubt; see the notes after the results.", "values": {"electron_mass_mₑ": 0.76, "electron_masses_by_direction_mₑ": {"at 5° from a": 0.29, "at 8° from b": 2.0, "at 2° from the normal to the ab plane": 21}, "electron_mass_within_layers_mₑ": 0.51, "electron_density_of_states_mass_mₑ": 2.9, "effective_density_of_conduction_states_at_300_K_per_cm3": 1.2e+20, "conduction_bottom_at": "near k = (−0.26, 0.05, 0.08)", "distance_to_the_next_conduction_band_eV": 1.82, "hole_mass_mₑ": 1.7, "hole_masses_by_direction_mₑ": {"at 4° from b": 1.0, "along a": 1.3, "normal to the ab plane": "over 50"}, "hole_mass_within_layers_mₑ": 1.1, "hole_density_of_states_mass_mₑ": 3.9, "effective_density_of_valence_states_at_300_K_per_cm3": 2e+20, "valence_top_at": "zone-boundary point k = (0, 0.5, 0)", "distance_to_the_next_valence_band_eV": 0.04}, "structure": {"cell": {"a": 3.938, "b": 6.424, "c": 8.273, "alpha": 80.98, "beta": 91.47, "gamma": 93.13}, "sites": [["Au", "1a", 0, 0, 0], ["Au", "1e", 0.5, 0.5, 0], ["N", "2i", -0.1069, 0.3185, 0.399], ["N", "2i", 0.0883, 0.2103, 0.38], ["Te", "2i", 0.4918, 0.7968, 0.1756]], "relaxed_in": "r²SCAN+rVV10", "starting_structure": "a calculated one from the Alexandria database"}, "ground_state": {"method": "r²SCAN+rVV10", "program": "dft", "energy_above_hull_meV_per_atom": 64, "magnetic_order": "none"}, "notes_on_the_results": {"notes": ["Holes, whose edge lies at the zone-boundary point k = (0, 0.5, 0): 1.02 mₑ at 4° from b, 1.29 along a and 51 normal to the ab plane, with a harmonic mean of 1.68. Within the layers the mass runs from 1.02 mₑ at 4° from b to 1.29 along a, with a harmonic mean of 1.14. Their density-of-states mass, with all bands and valleys, is 3.95 mₑ. At the edge's own wavevector, the next band lies 0.06 eV lower. Among the states within 0.1 eV of the edge, that vertical distance falls to about 0.04 eV.", "The remaining notes are on the crystal's structure and ground state.", "The crystal's relaxation moved far from the starting structure."]}, "run_times": {"this_property": ["r²SCAN+rVV10 single point with band energies, 5 runs (8 atoms, 48 k-points): from 7 s (bands at 141 k-points) to 11 s (bands at 320 k-points) on 16 vCPUs (AMD EPYC), summing to 46 s.", "r²SCAN+rVV10 single point with band energies (8 atoms, 48 k-points, bands at 1 k-point): 10 s on 4 vCPUs (AMD EPYC).", "BoltzTraP2, band interpolation and Boltzmann transport (8 atoms, 3 bands, 671 irreducible k-points): 9 s on 4 vCPUs (Intel Xeon).", "Together these used 14 vCPU-minutes."]}}